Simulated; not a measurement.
{"formula": "BaCa2Bi2", "space_group": "P-3m1", "property": "Seebeck coefficient against doping and temperature", "of": {"carriers": "holes"}, "method": {"name": "Boltzmann equation at a constant relaxation time, on HSE06's bands with spin–orbit coupling, as our own script fitted them to its levels and r²SCAN's", "program": "The DFT code and BoltzTraP2 26.3.1", "known_error": "In our only tests with gaps over 1 eV in r²SCAN, on three oxides and TiCoSb, whose gaps reach 2.2 eV, it fell short of all 14 measured coefficients, typically by a third. Our checks add no k-points between the lines that a note describes, so a value can occasionally be off by several times what they show, above all where many bands cross near an edge, as in a supercell."}, "notes": ["Each mass is that of one parabolic band with as many holes and the same conductivity or Seebeck coefficient.", "The values without an axis are for grains of all orientations side by side.", "While one sign of carrier conducts, the coefficient depends on how the relaxation time changes with energy, and not on its length. The second set of values has scattering in proportion to the density of states, which in doped crystals missed measurements by more, nearly always falling short, and sometimes had the wrong sign.", "Doping only moves the Fermi level in the static crystal's bands, which is crude at 10²¹ per cm³. Phonon drag and polarons are left out, and whether the crystal can be so doped or so heated isn't calculated.", "The remaining notes are on the crystal's structure and ground state.", "Without spin–orbit coupling, the gap in r²SCAN+rVV10 of a compound of Pb, Bi or Po can be far wider than the real one, as it is in PbTe and Bi₂Te₃.", "With spin–orbit coupling a gap in r²SCAN+rVV10 is usually too narrow, so it needn't be nearer the real one than the gap without."], "caution": "Some of these results are doubtful; see the notes after them.", "values": {"net_doping_per_cm3": [1e+18, 1e+19, 1e+20, 1e+21], "seebeck_coefficient_microvolt_per_K": {"300 K": [429, 243, 112, 67], "600 K": [592, 397, 226, 112], "900 K": [651, 488, 300, 143]}, "seebeck_coefficient_with_scattering_by_density_of_states_microvolt_per_K": {"300 K": [334, 148, 16, 27], "600 K": [464, 269, 95, 33], "900 K": [529, 353, 167, 53]}, "seebeck_coefficient_by_axis_microvolt_per_K": {"a": {"300 K": [464, 284, 167, 72], "600 K": [653, 458, 278, 122], "900 K": [676, 527, 334, 154]}, "c": {"300 K": [415, 226, 77, 54], "600 K": [543, 347, 171, 89], "900 K": [618, 435, 249, 117]}}, "conductivity_over_relaxation_time_1e18_per_ohm_m_s": {"300 K": [0.052, 0.48, 3.2, 18], "600 K": [0.029, 0.29, 2.5, 17], "900 K": [0.022, 0.21, 2.0, 16]}, "conductivity_over_relaxation_time_by_axis_1e18_per_ohm_m_s": {"a": {"300 K": [0.022, 0.21, 1.9, 19], "600 K": [0.019, 0.19, 1.9, 18], "900 K": [0.019, 0.18, 1.8, 17]}, "c": {"300 K": [0.11, 1.0, 5.9, 15], "600 K": [0.049, 0.47, 3.6, 15], "900 K": [0.028, 0.27, 2.4, 14]}}, "undoped_seebeck_coefficient_microvolt_per_K": {"600 K": -356, "900 K": -346}, "undoped_seebeck_coefficient_with_scattering_by_density_of_states_microvolt_per_K": {"600 K": 49, "900 K": -219}, "undoped_seebeck_coefficient_by_axis_microvolt_per_K": {"a": {"600 K": -649, "900 K": -460}, "c": {"600 K": 284, "900 K": -24}}, "undoped_conductivity_over_relaxation_time_1e18_per_ohm_m_s": {"600 K": 7e-05, "900 K": 0.0065}, "undoped_conductivity_over_relaxation_time_by_axis_1e18_per_ohm_m_s": {"a": {"600 K": 7.3e-05, "900 K": 0.0072}, "c": {"600 K": 6.6e-05, "900 K": 0.0051}}, "undoped_carriers_of_each_sign_per_cm3": {"600 K": 860000000000000.0, "900 K": 9.2e+16}, "fermi_level_below_the_valence_band_top_eV": {"300 K": [-0.06, 0.0, 0.09, 0.24], "600 K": [-0.21, -0.09, 0.04, 0.22], "900 K": [-0.4, -0.22, -0.04, 0.19]}, "conductivity_mass_in_electron_masses": {"300 K": [0.54, 0.59, 0.87, 1.6], "600 K": [0.96, 0.98, 1.1, 1.6], "900 K": [1.3, 1.3, 1.4, 1.8]}, "seebeck_mass_in_electron_masses": {"300 K": [0.61, 0.64, 0.89, 2.3], "600 K": [1.1, 1.1, 1.3, 2.1], "900 K": [1.5, 1.5, 1.6, 1.9]}, "highest_power_factor_over_relaxation_time_1e10_W_per_m_K2_s": {"300 K": 7.9, "600 K": 22, "900 K": 32}, "doping_at_that_power_factor_per_cm3": {"300 K": 1e+21, "600 K": 1e+21, "900 K": 9e+20}, "seebeck_coefficient_at_that_power_factor_microvolt_per_K": {"300 K": 67, "600 K": 112, "900 K": 150}, "with_a_coefficient_of_at_least_100_microvolt_per_K": {"highest_power_factor_over_relaxation_time_1e10_W_per_m_K2_s": {"300 K": 4.4}, "doping_at_that_power_factor_per_cm3": {"300 K": 2e+20}, "seebeck_coefficient_at_that_power_factor_microvolt_per_K": {"300 K": 100}}, "gap_of_these_bands_eV": 1.18}, "structure": {"cell": {"a": 5.243, "c": 8.428}, "sites": [["Ba", "1a", 0, 0, 0], ["Ca", "2d", "1/3", "2/3", 0.3631], ["Bi", "2d", "1/3", "2/3", 0.7525]], "relaxed_in": "r²SCAN+rVV10", "starting_structure": "a calculated one from the Open Quantum Materials Database"}, "ground_state": {"method": "r²SCAN+rVV10", "program": "dft", "energy_above_hull_meV_per_atom": 0, "magnetic_order": "none"}, "notes_on_the_results": {"notes": ["The bands are r²SCAN's, corrected by a fit to HSE06's own levels at 49 k-points. Near the edges the fit misses a point that is left out of it by about 5 meV, on average.", "The bands have a gap of 1.18 eV, against a gap of 1.06 eV in r²SCAN with spin–orbit coupling.", "Within 0.3 eV of their top, the valence bands have maxima at Γ (one valley), at A (one valley, 0.13 eV lower) and at Γ (one valley, 0.20 eV lower). Valleys with a barrier of under 15 meV between them count as one. Where two bands cross, the interpolation can make the crossing look like a valley.", "The sums count the calculated bands' states within 1.2 eV of the band edges, with BoltzTraP2's limit on the Fermi function's argument (fd._FD_XMAX) set to 60. For the second set, our script finds the mean squared velocity at each energy in bins of 0.005 meV, on up to eight randomly shifted k-meshes.", "BoltzTraP2 interpolated the bands from 303 k-points that symmetry leaves distinct, and misses further points near the edges by about 2 meV. The crystal's lattice planes lie up to 8.4 Å apart, so each k-point near a band edge was put on a line of 20 across the zone, at right angles to those planes. As a check, the sums were repeated with lines of half as many, and with a Fourier series that is smoother from one line to the next, each time with other random shifts. That changes the given tables of Seebeck coefficients and conductivities by 4% or less, with a coefficient's size taken as at least 86 μV/K and at most 500.", "The undoped crystal's own electrons and holes change the coefficient by 10 μV/K or more up to 10¹⁸ per cm³ at 900 K, and the second set's often at heavier doping and lower temperature too. Those values hang on the gap, and on giving electrons and holes the same relaxation time.", "The undoped values hang on the gap, and the coefficient above all on the assumption that electrons and holes have the same relaxation time. At 600 K the two sets disagree even in its sign, so the bands alone don't settle it. At 600 and 900 K they hold only for a perfect crystal, since a real one's defects can outnumber so few carriers. At 300 K so few carriers cross the gap that they aren't given.", "The highest power factor is sought among the dopings of 10¹⁷ to 10²¹ per cm³ that give the coefficient the carriers' own sign, and leave the Fermi level within 0.5 eV of the gap. At 300 and 600 K it is still rising at one of those limits. At 300 K its coefficient is under 100 μV/K in size, so the carriers' own conduction of heat would leave a poor thermoelectric."]}, "run_times": {"this_property": ["r²SCAN single point, 2 runs (5 atoms): 7 s (75 k-points) and 8 s (240 k-points) on 4 vCPUs (AMD EPYC).", "r²SCAN single point with band energies, 2 runs (5 atoms, 75 k-points): 7 s (bands at 9 k-points) and 11 s (bands at 38 k-points) on 4 vCPUs (AMD EPYC).", "r²SCAN+SOC single point with band energies, 3 runs (5 atoms, 75 k-points): from 11 s (bands at 28 k-points) to 15 s (bands at 62 k-points) on 16 vCPUs (Intel Xeon), summing to 41 s.", "r²SCAN+SOC single point with band energies, 2 runs (5 atoms, 75 k-points): 15 s (bands at 9 k-points) and 18 s (bands at 7 k-points) on 4 vCPUs (Intel Xeon).", "Gaussian-process model of a hybrid's correction to the bands, 3 runs: 1 to 2 s each on 4 vCPUs (AMD EPYC), summing to 4 s.", "HSE06+SOC single point with band energies, 2 runs (5 atoms, 36 k-points, light settings): 1.7 min (bands at 23 k-points) and 2.6 min (bands at 19 k-points) on 16 vCPUs (Intel Xeon).", "r²SCAN+SOC single point with band energies, 2 runs (5 atoms, 75 k-points): 28 s (bands at 109 k-points) and 30 s (bands at 110 k-points) on 16 vCPUs (Intel Xeon).", "BoltzTraP2, band interpolation and Boltzmann transport, 3 runs (5 atoms, 6 bands): from 11 s (303 irreducible k-points) to 13 s (218 irreducible k-points) on 4 vCPUs (AMD EPYC), summing to 37 s.", "BoltzTraP2, band interpolation and search for valleys (5 atoms, 6 bands, 90 irreducible k-points): 3 s on 4 vCPUs (AMD EPYC).", "Together these used 1.7 vCPU-hours."]}}